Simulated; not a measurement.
{"formula": "CaAg2ZnGa", "space_group": "Imm2", "property": "orbital make-up of the electronic states", "method": {"name": "r²SCAN, with Löwdin's projections of the states", "program": "our DFT code", "known_error": "In our tests on 61 crystals, our DFT code and VASP agreed within 0.05 eV on a centre and 1 point on a share nine times in ten, but another choice of orbitals often changes a share by 10 to 60% of itself, and typically moves a centre by 0.1 eV, or by 0.3 for an early metal's d and 0.7 for a metal's p."}, "notes": ["Our DFT code projects the states on free atoms' orbitals, made orthogonal by Löwdin's method, and our own script averages over energy, so counts and shares are approximate.", "A shell's centre is the mean energy of the middle 80% of its filled states, over all its element's atoms, and its marks are the means around their 10% and 90% points. Its count includes its share of the bonds, so a formally empty shell has one too.", "In our tests against measurement (in arXiv:1505.05245 and arXiv:2007.11150), r²SCAN put the d states of Zn and Cd 1.6 to 3.2 eV too high.", "Energies are from the Fermi level, and states are counted down to −12 eV, or −17 for Zn 3d, Ga 4s and Ga 4p. A shell may have gaps between its marks, so its centre is a mean and needn't be a level. Weight in a distant band can pull a mark far out, and the centre too.", "Densities of states are of both spins, and are converged to about 5%, except beside narrow peaks and in dips. Those at the Fermi level are averaged over about 0.1 eV, so beside a steep edge they take in its tail.", "The rest of the states lies in shells that aren't named, such as most elements' outer s, or in no orbital, as between the atoms. Most metals' empty p shells aren't projected on, so their neighbours' counts and shares take in part of that weight.", "The empty d shell of Ca is projected on for the shares, and not for the counts.", "The d shell of Ca is wide enough to take in part of the neighbours' states, so its weight at the Fermi level can be too high."], "values": {"filled_shells": {"Ag 4d": {"electrons_per_atom": 9.8, "centre_eV": -5.15, "lower_mark_eV": -6.0, "upper_mark_eV": -4.1}, "Zn 3d": {"electrons_per_atom": 10.0, "centre_eV": -7.54, "lower_mark_eV": -7.7, "upper_mark_eV": -7.0}, "Ga 4s": {"electrons_per_atom": 1.6, "centre_eV": -6.03, "lower_mark_eV": -8.5, "upper_mark_eV": -1.7}, "Ga 4p": {"electrons_per_atom": 2.9, "centre_eV": -2.59, "lower_mark_eV": -6.1, "upper_mark_eV": -0.4}}, "states_at_the_fermi_level_per_eV_per_atom": 0.38, "mean_states_per_eV_per_atom_in_ranges_from_the_fermi_level": {"−1.5 to 0 eV": 0.38, "−0.3 to 0 eV": 0.38, "0 to 0.3 eV": 0.44, "0 to 1.5 eV": 0.41}, "shares_at_the_fermi_level_percent": {"Ga 4p": 36, "Ca 3d": 22, "Ag 4d": 5, "Ga 4s": 3, "the rest": 33}, "states_at_the_fermi_level_per_eV_per_atom_of_its_element": {"Ca 3d": 0.42, "Ag 4d": 0.049, "Zn 3d": 0.009, "Ga 4s": 0.066, "Ga 4p": 0.68}}, "structure": {"cell": {"a": 4.018, "b": 4.39, "c": 11.561}, "sites": [["Ca", "2a", 0, 0, 0], ["Ag", "2a", 0, 0, 0.3922], ["Ag", "2b", 0, 0.5, 0.7292], ["Zn", "2a", 0, 0, 0.6116], ["Ga", "2b", 0, 0.5, 0.254]], "relaxed_in": "r²SCAN", "starting_structure": "a calculated one from the Alexandria database"}, "ground_state": {"method": "r²SCAN", "program": "our DFT code", "energy_above_hull_meV_per_atom": 97, "magnetic_order": "none"}, "notes_on_the_results": {"notes": ["Within 1.5 eV of the Fermi level the density of states, per eV and atom and averaged over about 0.1 eV, is highest (0.49) at +0.25 eV. Within 1.5 eV of the Fermi level it is lowest (0.31) at the upper end of that range."]}, "run_times": {"this_property": ["Our DFT code, r²SCAN single point with density of states, 2 runs (5 atoms, 9×9×9 k-mesh, 17×17×17 k-mesh for the density of states): 21 to 41 s each on 16 vCPUs.", "Of these, the runs added for the analysis of the shells (methods run: r²SCAN) used 5.6 vCPU-minutes.", "Of these, the runs added for the analysis of the Fermi level (methods run: r²SCAN) used 11 vCPU-minutes.", "A calculation may also rest on runs that weren't added for it."]}}